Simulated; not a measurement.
{"formula": "BaDy2CoO5", "space_group": "Pnma", "property": "band gap and magnetic moments under pressure", "method": {"name": "r²SCAN+U (U = 2.3 eV on Co), from cells of slightly less and more volume with the shape and atoms relaxed, at 0 K", "program": "our DFT code", "known_error": "In our tests of r²SCAN on nine mostly stiff crystals without moments, the gap's dE/d ln V was on average 1.0 eV from the measured one and its dE/dP 7 meV per GPa, though a soft crystal's error per GPa can be many times that, and those tests say nothing of a magnet's slopes; none of those tests used our PAW files with 4f in the core."}, "notes": ["The remaining notes are on the crystal's structure and ground state.", "Dy is calculated as trivalent, with its 4f electrons held in the core, so their moment and levels are left out. Its PAW file is pslibrary's, regenerated with an added f projector that was set by agreement with VASP.", "In our tests on oxides, the gap in r²SCAN with a U missed measured ones by 0.5 eV on average, and was about as often too wide as too narrow.", "r²SCAN+U can choose the wrong magnetic order, or give one to a crystal that really has none."], "caution": "Some of these results are doubtful; see the notes after them.", "structure": {"cell": {"a": 12.277, "b": 5.713, "c": 7.062}, "sites": [["Ba", "4c", 0.099, 0.25, 0.0786], ["Dy", "4c", 0.2082, 0.25, 0.6208], ["Dy", "4c", 0.4256, 0.25, 0.9013], ["Co", "4c", 0.3469, 0.25, 0.307], ["O", "4c", 0.3981, 0.25, 0.5756], ["O", "8d", 0.0654, 0.5037, 0.6672], ["O", "8d", 0.2248, 0.0016, 0.3608]], "relaxed_in": "r²SCAN+U (U = 2.3 eV on Co)", "starting_structure": "a calculated one from the Materials Project"}, "values": {"gap_slope_with_pressure_meV_per_GPa": null, "gap_slope_with_log_volume_eV": null, "least_direct_gap_slope_with_log_volume_eV": null, "log_moment_slope_with_log_volume": null, "hydrostatic_bulk_modulus_GPa": null}, "ground_state": {"method": "r²SCAN+U", "program": "our DFT code", "energy_above_hull_meV_per_atom": 0, "band_gap_eV": 2.9, "magnetic_order_without_4f_moments": "antiferromagnetic"}, "notes_on_the_results": {"notes": ["The atoms move on by up to 0.06 Å once they are relaxed more tightly, even with no strain, so the numbers that follow may be far off, and don't count as results. With 2% less and more volume (steps of 0.02 in ln V), and the shape and atoms relaxed, in the same magnetic order, the pressure changes by +2.90 and −2.66 GPa, which is a bulk modulus of 139 GPa. Each 1% of volume changes a by 0.30%, b by 0.27% and c by 0.43%. The r²SCAN+U gap changes by −68 meV when squeezed and by +69 meV when stretched, so dE/d ln V is 3.43 eV and dE/dP is −24.7 meV per GPa. The least direct gap changes by −70 meV when squeezed and by +70 meV when stretched, so its dE/d ln V is 3.50 eV and its dE/dP is −25.2 meV per GPa. The integral of the spin density's size, which is 0.34 μB per atom, changes by −0.06% when squeezed and by +0.05% when stretched, so d ln m/d ln V is 0.03.", "Its elastic constants didn't settle whether the structure is mechanically stable, and these results are for it with its symmetry kept."]}, "run_times": {"this_property": ["Our DFT code, r²SCAN+U relaxation in a fixed cell, 9 runs (72 atoms, 48 k-points, spin-polarised): from 4.3 min (4 steps) to 21 min (22 steps) on 16 vCPUs, summing to 1.7 h.", "Our DFT code, r²SCAN+U single point with band energies, 3 runs (72 atoms, 48 k-points, bands at 28 k-points, spin-polarised): 2.5 to 4.0 min each on 16 vCPUs (AMD EPYC), summing to 9.1 min.", "Together these used 30 vCPU-hours."]}}